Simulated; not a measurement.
{"formula": "Sr3Te2Se", "space_group": "Immm", "property": "band gap", "method": {"name": "HSE06, without phonons or spin–orbit coupling, but for the values that name the coupling", "program": "dft", "known_error": "In our tests on 150 semiconductors to which it gave 1 to 4 eV, HSE06 missed the measured gap by 0.3 eV on average, and was up to about 1 eV too narrow in ionic ones."}, "notes": ["The change that spin–orbit coupling makes to the gap is from HSE06 made self-consistent with it.", "In our tests on 16 gaps under 4 eV, HSE06 with the coupling was 0.2 eV narrower than measured on average, and it can be 1 eV narrower in an ionic crystal.", "Coordinates of k are in the reciprocal axes of the conventional cell."], "values": {"band_gap_eV": 2.5, "gap_type": "indirect", "valence_top_at": "Γ", "conduction_bottom_at": "zone-boundary point k = (0.5, 0, 0.5)", "least_direct_gap_eV": 3.07, "least_direct_gap_at": "zone-boundary point k = (0, 0, 1)", "band_gap_with_spin_orbit_eV": 2.26, "least_direct_gap_with_spin_orbit_eV": 2.86}, "structure": {"cell": {"a": 4.601, "b": 6.546, "c": 13.867}, "sites": [["Sr", "2a", 0, 0, 0], ["Sr", "4i", 0, 0, 0.3438], ["Te", "4j", 0.5, 0, 0.1691], ["Se", "2d", 0.5, 0, 0.5]], "relaxed_in": "r²SCAN+rVV10", "starting_structure": "a calculated one from the Alexandria database"}, "ground_state": {"method": "r²SCAN+rVV10", "program": "dft", "energy_above_hull_meV_per_atom": 20, "band_gap_eV": 2.11, "band_gap_with_spin_orbit_eV": 1.9, "magnetic_order": "none"}, "run_times": {"this_property": ["HSE06 single point (6 atoms, 48 k-points): 12 s on 16 vCPUs (AMD EPYC).", "HSE06 single point with band energies, 2 runs (6 atoms, bands at 1 k-point): 10 s (16 k-points) and 14 s (48 k-points) on 16 vCPUs (AMD EPYC).", "HSE06+SOC single point with band energies (6 atoms, 16 k-points, bands at 1 k-point): 48 s on 16 vCPUs (AMD EPYC).", "Together these used 22 vCPU-minutes."]}}